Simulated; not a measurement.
{"formula": "CuInCr4S8", "space_group": "R3m", "property": "magnetocrystalline anisotropy and orbital moments", "method": {"name": "r²SCAN with spin–orbit coupling, in the projected form, by second variation, summed by tetrahedra, without the spins' canting", "program": "dft", "known_error": "On 20 ferromagnetic metals in our tests, given their measured structures and orders, it had the measured easy direction for 16 and the anisotropy constant within a factor of two for 10, but another order can reverse its sign. r²SCAN has no unique form for spins that can tilt. On 60 random magnets with small cells, in the DFT code but with smearing, older PAW data and coarser k-meshes, the spin–orbit part in its multicollinear form, which we trust less, differed from the projected form's by a median of 21%, and had the other sign for 6."}, "notes": ["The anisotropy is for 0 K, and includes the dipolar energy. We haven't tested the orbital moments against measurements.", "An element's sites are numbered as they come in the structure.", "The remaining notes are on the crystal's structure and ground state.", "Without a U, r²SCAN can turn an insulating sulfide or selenide with moments into a metal, as r²SCAN did GaV₄S₈ in our tests, though most such metals had no gap in HSE06 either.", "r²SCAN can give a metal moments that are too large, or that the real one lacks, and can choose the wrong order."], "caution": "Some of these results are doubtful; see the notes after them.", "structure": {"cell": {"a": 7.081, "c": 17.882}, "sites": [["Cu", "3a", 0, 0, 0], ["In", "3a", 0, 0, 0.3686], ["Cr", "3a", 0, 0, 0.7447], ["Cr", "9b", 0.1631, 0.8369, 0.2063], ["S", "3a", 0, 0, 0.1309], ["S", "3a", 0, 0, 0.6121], ["S", "9b", 0.1612, 0.8388, 0.4645], ["S", "9b", 0.1705, 0.8295, 0.9471]], "relaxed_in": "r²SCAN", "starting_structure": "a calculated one from the Materials Project"}, "values": {"anisotropy_constant_MJ_per_m3": -0.0093, "anisotropy_energy_meV_per_magnetic_atom": -0.0037, "easy_plane_at_right_angles_to": "c", "direction_is_clear_of_the_k_point_error": false, "spin_magnetisation_T": 0.54, "orbital_moments_μB": {"spins along c": {"Cu": 0.015, "Cr1": -0.022, "Cr2": -0.018}, "spins along a": {"Cu": 0.016, "Cr1": -0.021, "Cr2": -0.017}}}, "ground_state": {"method": "r²SCAN", "program": "dft", "energy_above_hull_meV_per_atom": 111, "magnetic_order": "ferromagnetic"}, "notes_on_the_results": {"notes": ["Spin–orbit coupling is added to the collinear state by second variation. In r²SCAN the spin moments within atomic spheres are Cu −0.14, In 0.04, Cr1 3.00, Cr2 2.79, S1 −0.11, S2 −0.10, S3 −0.11, S4 −0.08 μB.", "The spins come out lying in the plane at right angles to c. Along c they cost 0.0037 meV per magnetic atom more, so K = −0.0093 MJ/m³, to within about 0.0157 from the k-points and how they are summed. K is too near its error, so which direction is easier isn't settled.", "In meV per magnetic atom, the energy along a less that along c is made of +0.0094 from spin–orbit coupling in second variation with smearing, +0.0021 from removing the smearing and −0.0153 from the dipolar fields between the atoms (without a sample's shape). Half the change in each element's spin–orbit energy is Cu −0.0031, In −0.0008, Cr +0.0133, S +0.0001. That splits what two elements cause together equally between them, and would add up to the first part if second order were exact.", "Orbital moments are means over a site's atoms, projected on orthogonalised (Löwdin) atomic orbitals, in second variation, and positive where parallel to the atom's spin.", "The anisotropy field 2|K|/M would be 0.043 T, but no field, magnetic hardness or energy product is given as a value, since K's sign isn't settled.", "The dipolar part is summed over the spin density of the run without spin–orbit coupling. It leaves out each atom's field on itself, taking an atom to be all the points that lie nearest to it. With touching spheres as the atoms, it would be −0.0145 meV per magnetic atom, in place of −0.0153.", "In its projected form, r²SCAN sees the spin density only along the direction that is being tested, so a tilt of the spins away from that direction has no exchange field. Symmetry lets the spins cant when they lie along some of these directions. The projected form leaves out the energy of that canting, which can exceed the whole anisotropy, and reverse its sign.", "The finest k-mesh has 1,568 points. The directions' energies are summed on it by tetrahedra, which have no smearing but converge more slowly with the k-mesh. The density, the spin and orbital moments and the elements' shares have a Gaussian smearing of 0.1 eV. The PAW data and the cutoff, of 528 eV, are the defaults of the DFT code.", "The remaining notes are on the crystal's structure and ground state.", "The crystal lies 111 meV per atom above another structure of this formula, one built by analogy with a form of AgInCr₄S₈, in space group F-43m.", "The Cr ions lie on a symmetry axis and, by a rough count from the net moment, may have their d level partly filled, and no run started from a Jahn–Teller distortion that alternates from ion to ion. So r²SCAN could have missed a gap that needs such a distortion, or an order of the orbitals or charges."]}, "run_times": {"this_property": ["r²SCAN single point (14 atoms, 196 k-points, spin-polarised): 40 s on 4 vCPUs (Intel Xeon).", "NumPy and SciPy, dipolar sum over the spin density: 9 s on 4 vCPUs (Intel Xeon).", "r²SCAN single point with force-theorem magnetic anisotropy, continued from the converged state (14 atoms, 196 k-points, 1,568-point k-mesh for the non-self-consistent bands, spin-polarised): 5.4 min on 4 vCPUs (Intel Xeon).", "Together these used 25 vCPU-minutes."]}}